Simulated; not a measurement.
{"formula": "ThPdAl", "space_group": "P-62m", "property": "orbital make-up of the electronic states", "method": {"name": "r²SCAN, with Löwdin's projections of the states", "program": "our DFT code", "known_error": "In our tests on 61 crystals, our DFT code and VASP agreed within 0.05 eV on a centre and 1 point on a share nine times in ten, but another choice of orbitals often changes a share by 10 to 60% of itself, and typically moves a centre by 0.1 eV, or by 0.3 for an early metal's d and 0.7 for a metal's p."}, "notes": ["Our DFT code projects the states on free atoms' orbitals, made orthogonal by Löwdin's method, and our own script averages over energy, so counts and shares are approximate.", "A shell's centre is the mean energy of the middle 80% of its filled states, over all its element's atoms, and its marks are the means around their 10% and 90% points. Its count includes its share of the bonds, so a formally empty shell has one too.", "Energies are from the Fermi level, and states are counted down to −12 eV, or −17 for Th 6d and Al 3p. A shell may have gaps between its marks, so its centre is a mean and needn't be a level. Weight in a distant band can pull a mark far out, and the centre too.", "Densities of states are of both spins, and are converged to about 5%, except beside narrow peaks and in dips. Those at the Fermi level are averaged over about 0.1 eV, so beside a steep edge they take in its tail.", "The rest of the states lies in shells that aren't named, such as most elements' outer s, or in no orbital, as between the atoms. Most metals' empty p shells aren't projected on, so their neighbours' counts and shares take in part of that weight.", "The d shell of Th is wide enough to take in part of the neighbours' states, so its weight in the filled states and at the Fermi level can be too high.", "The f shell of Th is empty in the free atom, so its count is mixed in from other states, and its weight in the filled states and at the Fermi level depends much on the projection.", "These states are calculated without spin–orbit coupling, which would split Th 5f and Th 6d."], "structure": {"cell": {"a": 7.261, "c": 4.216}, "sites": [["Th", "3f", 0.4222, 0, 0], ["Pd", "1a", 0, 0, 0], ["Pd", "2d", "1/3", "2/3", 0.5], ["Al", "3g", 0.7708, 0, 0.5]], "relaxed_in": "r²SCAN", "starting_structure": "a calculated one from the Materials Project"}, "values": {"filled_shells": {"Th 6d": {"electrons_per_atom": 2.8, "centre_eV": -2.55, "lower_mark_eV": -5.3, "upper_mark_eV": -0.4}, "Th 5f": {"electrons_per_atom": 0.5, "centre_eV": -1.93, "lower_mark_eV": -4.4, "upper_mark_eV": -0.3}, "Pd 4d": {"electrons_per_atom": 9.1, "centre_eV": -4.03, "lower_mark_eV": -4.9, "upper_mark_eV": -2.9}, "Al 3p": {"electrons_per_atom": 2.2, "centre_eV": -2.53, "lower_mark_eV": -5.6, "upper_mark_eV": -0.5}}, "states_at_the_fermi_level_per_eV_per_atom": 0.45, "mean_states_per_eV_per_atom_in_ranges_from_the_fermi_level": {"−1.5 to 0 eV": 0.63, "−0.3 to 0 eV": 0.45, "0 to 0.3 eV": 0.49, "0 to 1.5 eV": 0.74}, "shares_at_the_fermi_level_percent": {"Th 6d": 47, "Al 3p": 21, "Th 5f": 12, "Pd 4d": 8, "the rest": 11}, "states_at_the_fermi_level_per_eV_per_atom_of_its_element": {"Th 6d": 0.63, "Th 5f": 0.17, "Pd 4d": 0.11, "Al 3p": 0.27}}, "ground_state": {"method": "r²SCAN", "program": "our DFT code", "energy_above_hull_meV_per_atom": 0, "magnetic_order": "none"}, "notes_on_the_results": {"notes": ["Within 1.5 eV of the Fermi level the density of states, per eV and atom and averaged over about 0.1 eV, is highest (1.21) at the upper end of that range. Within 1.5 eV of the Fermi level it is lowest (0.39) at +0.10 eV."]}, "run_times": {"this_property": ["Our DFT code, r²SCAN single point with density of states (9 atoms, 324 k-points, 1,936-point k-mesh for the density of states): 26 s on 16 vCPUs (AMD EPYC)."]}}